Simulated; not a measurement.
{"formula": "Ta2FePtSn2", "space_group": "I-42d", "property": "point defect", "of": {"defect": "N on Sn's site"}, "method": {"name": "HSE06 supercell at one k-point, with the atoms held where r²SCAN left them after a search in PBEsol, and corrected for its size", "program": "VASP 6.6.1, with our DFT code for the band gap and the permittivities, and pydefect 0.10.1 for the correction"}, "notes": ["Charges from +1 to −3 were calculated, in a supercell of 60 atoms whose images lie 11.4 Å apart. There, at one mean-value k-point, away from Γ, VASP relaxed 23 defect structures with PBEsol, and then, with r²SCAN, the best at each charge that the defect held. A relaxation stops, often at its first step in the second functional, once it is predicted to gain under 4 meV more in the first or 8 meV in the second, and that gain is counted. One that runs out of steps may have up to 50 meV left. The size correction (after Kumagai and Oba) uses a static permittivity of 31 to 32 by axis.", "The remaining notes are on the crystal's structure and ground state.", "r²SCAN puts the magnetic metals Cr, Fe and Co too low in energy beside many of their compounds, so one that has been made can seem unstable, most of all where that element is among its competing phases.", "In an intermetallic compound, boride, carbide or silicide of a transition metal, the gap in r²SCAN can be too wide as well as too narrow."], "caution": "Some of these results are doubtful; see the notes after them.", "values": {"stable_charges": null, "transition_levels": null}, "structure": {"cell": {"a": 6.107, "c": 12.094}, "sites": [["Ta", "8d", 0.2348, 0.25, 0.125], ["Fe", "4a", 0, 0, 0], ["Pt", "4b", 0, 0, 0.5], ["Sn", "8d", 0.7638, 0.25, 0.125]], "relaxed_in": "r²SCAN", "starting_structure": "a calculated one from the Open Quantum Materials Database"}, "ground_state": {"method": "r²SCAN", "program": "our DFT code", "energy_above_hull_meV_per_atom": 9, "magnetic_order": "none"}, "notes_on_the_results": {"notes": ["VASP then ran HSE06 on five of the defect's structures and on the perfect cell, with the atoms held. Those are the states that were stable in r²SCAN or might become so, and the hybrid hasn't tested any other charge. The valence-band top is the perfect cell's highest level, moved by r²SCAN's step from its k-point to the true top, and the gap of 1.4 eV is HSE06's by our DFT code. These values leave out spin–orbit coupling, which narrows the ground state's gap by 0.05 eV.", "Its levels in HSE06 aren't settled, since not every run finished soundly.", "Counting from the valence-band top, the study from r²SCAN's energies, in the same gap, has (+1/−1) at 0.52 eV; (−1/−3) at 0.58 eV.", "These further numbers aren't settled. By HSE06's own states, at +1, −1, −2 and −3, (+1/−2) lies 0.54 eV above the valence-band top.", "The remaining notes are on the crystal's structure and ground state.", "The crystal lies 9 meV per atom above another structure of this formula, one from our own calculations in space group R3m."], "on_the_method": {"known_error": "Twenty donors' levels were 0.13 eV from measured ones on average, but the eight deeper than 0.1 eV were 0.3 off and the worst 1.2."}}, "run_times": {"this_property": ["Our DFT code, r²SCAN single point (12 atoms, 75 k-points): 12 s on 4 vCPUs (AMD EPYC).", "Our DFT code, HSE06 single point with band energies (12 atoms, 75 k-points, bands at 3 k-points): 88 s on 16 vCPUs (AMD EPYC).", "Our DFT code, r²SCAN single point with band energies (12 atoms, 75 k-points, bands at 4 k-points): 9 s on 4 vCPUs (AMD EPYC).", "Our DFT code, r²SCAN DFPT Γ-point phonons, permittivity and Born charges with their ground state (12 atoms, 5×5×5 k-mesh, further k-points of its own for the field's response): 99 s on 16 vCPUs (AMD EPYC).", "pydefect, finite-size charge corrections, 30 runs: 1 to 3 s each on 4 vCPUs, summing to 60 s.", "Its runs, timed or not, include those on the perfect crystal, and the semilocal search for the defect's structures."]}}